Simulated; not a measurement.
{"formula": "CrAu5", "space_group": "Amm2", "property": "Mössbauer parameters", "of": {"nucleus": "197Au"}, "method": {"name": "r²SCAN", "program": "dft", "known_error": "Those of linear gold(I) were 11 to 38% too small, and those of square-planar gold(III) up to 1.9 mm/s off, most of all where the measured one is near zero. These runs use the DFT code's usual PAW data, as the ground state did."}, "notes": ["The hyperfine field rests on the calculated magnetic order, leaves out its orbital and dipolar parts, which can be as large, and isn't given as a value. It has hardly been tested at this nucleus, and may be several times off.", "Spin–orbit coupling is left out, which can move the gradients at and beside Au. In our tests it moved some heavy elements' by next to nothing, and Bi's in Bi₂Se₃ by over half.", "The gradients are those of the magnetic state, whose order, uneven filling of the orbitals or slight distortion can give a site a gradient or an asymmetry that the structure's symmetry forbids.", "Where the asymmetry is near 1, the signs and Vzz's axis say little.", "The remaining notes are on the crystal's structure and ground state.", "r²SCAN puts the magnetic metals Cr, Fe and Co too low in energy beside many of their compounds, so one that has been made can seem unstable, most of all where that element is among its competing phases.", "r²SCAN can give a metal moments that are too large, or that the real one lacks, and can choose the wrong order."], "caution": "Some of these results are doubtful; see the notes after them.", "structure": {"cell": {"a": 4.795, "b": 2.902, "c": 14.879}, "sites": [["Cr", "2a", 0, 0, 0], ["Au", "2a", 0, 0, 0.3375], ["Au", "2a", 0, 0, 0.662], ["Au", "2b", 0.5, 0, 0.2217], ["Au", "2b", 0.5, 0, 0.553], ["Au", "2b", 0.5, 0, 0.8894]], "relaxed_in": "r²SCAN", "starting_structure": "a calculated one from the Alexandria database"}, "values": {"sites": {"Au1": {"isomer_shift_mm_per_s": null, "quadrupole_splitting_mm_per_s": 0.7, "Vzz_1e21_V_per_m2": 6.54, "asymmetry": 0.23, "Vzz_axis": "at 26° to its shortest bond (to Cr)", "contact_hyperfine_field_T": null}, "Au2": {"isomer_shift_mm_per_s": null, "quadrupole_splitting_mm_per_s": 0.54, "Vzz_1e21_V_per_m2": 4.93, "asymmetry": 0.42, "Vzz_axis": "at 24° to its shortest bond (to Cr)", "contact_hyperfine_field_T": null}, "Au3": {"isomer_shift_mm_per_s": null, "quadrupole_splitting_mm_per_s": 0.25, "Vzz_1e21_V_per_m2": 2.37, "asymmetry": 0.16, "Vzz_axis": "along a", "contact_hyperfine_field_T": null}, "Au4": {"isomer_shift_mm_per_s": null, "quadrupole_splitting_mm_per_s": 0.68, "Vzz_1e21_V_per_m2": 5.56, "asymmetry": 0.98, "contact_hyperfine_field_T": null}, "Au5": {"isomer_shift_mm_per_s": null, "quadrupole_splitting_mm_per_s": 0.45, "Vzz_1e21_V_per_m2": 4.21, "asymmetry": 0.21, "Vzz_axis": "along a", "contact_hyperfine_field_T": null}}}, "ground_state": {"method": "r²SCAN", "program": "dft", "energy_above_hull_meV_per_atom": 38, "magnetic_order": "antiferromagnetic"}, "notes_on_the_results": {"notes": ["The parameters are for atoms at rest. Velocities are for the γ ray of 77.3 keV. The splitting has the sign of eQVzz, for the ground level's tabulated quadrupole moment Q of +547 mb (Stone, IAEA, INDC(NDS)-0833, 2021). A site's number counts its element's sites in the structure's order.", "At Au1 the isomer shift comes out as +0.64 mm/s.", "At Au1 the calculation gives a contact hyperfine field of size 14.2 T.", "At Au2 the isomer shift comes out as +0.66 mm/s.", "At Au2 the calculation gives a contact hyperfine field of size 14.1 T.", "At Au3 the isomer shift comes out as −0.82 mm/s.", "At Au3, a coarser mesh of k-points changes the quadrupole splitting by 0.04 mm/s.", "At Au3 the calculation gives a contact hyperfine field of zero.", "At Au4 the isomer shift comes out as +0.83 mm/s.", "At Au4 the asymmetry is so near 1 that the quadrupole splitting and Vzz have no sign.", "At Au4 the calculation gives a contact hyperfine field of zero.", "At Au5 the isomer shift comes out as −0.44 mm/s.", "At Au5, a coarser mesh of k-points changes the quadrupole splitting by 0.03 mm/s.", "At Au5 the calculation gives a contact hyperfine field of zero.", "By Löwdin's projections in the DFT code, Au1's d orbitals hold 9.76 electrons, and dxy + dx²−y² − (dxz + dyz)/2 − dz² is +0.01, with z along the axis of Vzz; Au2's d orbitals hold 9.76 electrons, and dxy + dx²−y² − (dxz + dyz)/2 − dz² is +0.01, with z along the axis of Vzz; Au4's d orbitals hold 9.74 electrons, and dxy + dx²−y² − (dxz + dyz)/2 − dz² is −0.01, with z along the axis of Vzz. These counts move charge from anions to cations, so they compare only between sites with like neighbours, and to about 0.03 electron. A positive imbalance makes Vzz more positive, but uneven p orbitals, which aren't counted, often outweigh it.", "The isomer shift is against a source in Pt, from the density at the nucleus by a straight line that is fitted to the measured shifts of 12 sites. It misses those by nearly a fifth of their range, so the shift isn't given as a value.", "The remaining notes are on the crystal's structure and ground state.", "In its magnetic order, a distortion strains the crystal by up to 0.3% and shifts atoms by up to 0.01 Å, which is averaged out in the structure that is given."]}, "run_times": {"this_property": ["r²SCAN single point with electric field gradients (12 atoms, 968 k-points, spin-polarised): 2.4 min on 16 vCPUs (Intel Xeon).", "r²SCAN single point with electric field gradients on a coarser k-mesh as a check (12 atoms, 486 k-points, spin-polarised): 1.9 min on 16 vCPUs (Intel Xeon).", "r²SCAN single point (12 atoms, 486 k-points, spin-polarised): 3.6 min on 16 vCPUs (Intel Xeon).", "Together these used 2.1 vCPU-hours."]}}